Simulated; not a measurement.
{"formula": "Ba3Fe(BO3)3", "space_group": "R-3", "property": "relaxed structure and formation energy", "method": {"name": "r²SCAN+U (U = 2.5 eV on Fe)", "program": "dft", "known_error": "On oxides and halides with a U in our tests, it missed measured formation enthalpies by 0.03 eV per atom and volumes by 1% on average. Its competing phases and elements may have used any of our builds. Put on one zero, their energies agreed within 0.13 meV per atom in nine of ten, but about one magnetic run in fifty ended in another state."}, "notes": ["A learned potential took the relaxation's first steps, and DFT finished it. No distortion of lower symmetry was looked for, except any that an order of spins or orbitals brings, so the crystal may be unstable against one.", "The hull is built from a list of measured and predicted phases of these elements, in the same method. Most of those were relaxed by a learned potential and then loosely by DFT, which in a few left the potential's cell as it was.", "The energies of the metals with a U, and of O₂, F₂ and Cl₂, each have a shift that is fitted to measured formation enthalpies.", "A label such as Fe1 counts that element's sites, in the structure's order.", "The formation energy is relative to bcc Ba, Fe's fitted energy, α-rhombohedral B and O₂'s fitted energy.", "Our list of phases has no other structure of this formula, so none was compared.", "In our tests on oxides, the gap in r²SCAN with a U missed measured ones by 0.5 eV on average, and was about as often too wide as too narrow.", "r²SCAN+U can choose the wrong magnetic order, or give one to a crystal that really has none."], "values": {"formation_energy_eV_per_atom": -2.862, "energy_above_hull_meV_per_atom": 0, "band_gap_eV": 2.6, "gap_is_direct": true, "least_direct_gap_eV": 2.6, "density_g_per_cm3": 5.02, "volume_Å3_per_atom": 13.31, "magnetic_order": "ferrimagnetic", "kind_of_order_is_decided_in_this_method": true, "net_moment_μB_per_formula_unit": 0.0, "dimensions_of_bonding": 3, "is_polar": false, "nearest_neighbours_Å": {"B–O": 1.37, "Fe–O": 2.03, "Ba–O": 2.7}, "neighbours": {"Ba": "9 O at 2.70 to 2.92 Å [1 more O at 3.64 Å]", "Fe1": "6 O at 2.07 Å [FeO₆ octahedron, angles 87 to 93°]", "Fe2": "6 O at 2.03 Å [FeO₆ octahedron]", "B": "3 O (1 at 1.37 and 2 at 1.39 Å)", "O1": "1 B at 1.37 Å and 4 Ba at 2.70 to 2.87 Å", "O2": "1 B at 1.39 Å, 1 Fe at 2.07 Å (B–O–Fe 115°) and 2 Ba at 2.71 and 2.92 Å", "O3": "1 B at 1.39 Å, 1 Fe at 2.03 Å (B–O–Fe 137°) and 3 Ba (1 at 2.80, 1 at 2.85 and 1 at 2.89 Å)"}, "shortest_distances_of_other_pairs_Å": {"Ba–B": 3.02, "Ba–Fe": 3.52, "Ba–Ba": 3.91}, "lowest_mixture_of_other_formulas": [{"formula": "Ba3(BO3)2", "space_group": "C2/c", "share_of_atoms": 0.43, "formation_energy_eV_per_atom": -3.107, "structure_is_from": "our own calculations"}, {"formula": "BaB2O4", "space_group": "P2_1/c", "share_of_atoms": 0.383, "formation_energy_eV_per_atom": -2.987, "structure_is_from": "our own calculations"}, {"formula": "BaFe4O7", "space_group": "P6_3/m", "share_of_atoms": 0.188, "formation_energy_eV_per_atom": -1.986, "structure_is_from": "the Materials Project"}], "energy_above_that_mixture_meV_per_atom": -11}, "structure": {"cell": {"a": 12.65, "c": 9.223}, "sites": [["Ba", "18f", 0.0389, 0.4717, 0.3036], ["Fe", "3a", 0, 0, 0], ["Fe", "3b", 0, 0, 0.5], ["B", "18f", 0.0535, 0.1794, 0.2331], ["O", "18f", 0.0134, 0.2572, 0.1898], ["O", "18f", 0.0288, 0.8869, 0.1372], ["O", "18f", 0.0477, 0.1515, 0.3797]], "relaxed_in": "r²SCAN+U (U = 2.5 eV on Fe)", "before_relaxation": {"source": "a guess, made by putting other elements into another crystal's structure, and relaxing or resizing it with learned potentials", "space_group": "R-3", "cell": {"a": 12.644, "c": 9.231}, "sites": [["Ba", "18f", 0.0388, 0.4714, 0.3027], ["Fe", "3a", 0, 0, 0], ["Fe", "3b", 0, 0, 0.5], ["B", "18f", 0.052, 0.1789, 0.234], ["O", "18f", 0.0107, 0.2561, 0.1912], ["O", "18f", 0.0301, 0.8879, 0.1377], ["O", "18f", 0.0475, 0.1509, 0.3807]]}}, "notes_on_the_results": {"notes": ["Through its 9 O, Ba shares faces with 2 Ba and 1 Fe, edges with 5 Ba and 3 B, and corners with 4 Ba, 2 Fe and 3 B. Through its 6 O, Fe1 shares corners with 12 Ba and 6 B. Through its 6 O, Fe2 shares faces with 6 Ba, and corners with 6 B. Through its 3 O, B shares edges with 3 Ba, and corners with 3 Ba and 2 Fe.", "The BaB₂O₄ in the mixture lies 8 meV per atom below a measured form, which is in space group R3c (COD 2015570).", "The relaxed crystal is itself among the listed phases, one built by analogy with a form of Ba₃InB₃O₉.", "Its opposed Fe moments are equal, as in an antiferromagnet, and it counts as ferrimagnetic only because no symmetry relates their sites.", "Occupations of the d shells' natural orbitals, out of 1 for each spin, with U = 2.5 eV on Fe: Fe1, majority 1.00 × 3, 0.99 × 2 and minority 0.24 × 2, 0.09, 0.07 × 2; Fe2, majority 1.00 × 3, 0.99 × 2 and minority 0.25 × 2, 0.10 × 2, 0.07.", "The band gap is direct, at the zone-boundary point k = (0.5, 0, 0.5). Both edges of the gap belong to the spin of the negative moments. Here k is in the reciprocal axes of the conventional cell."]}, "run_times": {"relaxation_and_ground_state": ["The learned potential PET-OMat, first guess at the structure, which DFT may not use (32 atoms): 14 s on 4 vCPUs (AMD EPYC).", "r²SCAN+U single point, 12 runs (spin-polarised): from 8 s (32 atoms, 3×3×3 k-mesh, light settings) to 99 s (64 atoms, 64 k-points) on 16 vCPUs (AMD EPYC), summing to 4.7 min.", "r²SCAN+U single point (32 atoms, 3×3×3 k-mesh, light settings): 13 s on 4 vCPUs (AMD EPYC).", "r²SCAN+U relaxation (32 atoms, 3×3×3 k-mesh, spin-polarised, 6 steps): 20 s on 16 vCPUs (AMD EPYC).", "r²SCAN+U single point with band energies, 2 runs (32 atoms, 128 k-points, spin-polarised): 29 s (bands at 50 k-points) and 58 s (bands at 77 k-points) on 16 vCPUs (AMD EPYC).", "Together these used 1.8 vCPU-hours."]}}